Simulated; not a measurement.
{"formula": "TiBr4", "space_group": "Pa-3", "property": "an error bar on a formation energy", "method": {"name": "BEEF-vdW's ensemble, starting from the crystal as relaxed in r²SCAN+rVV10", "program": "VASP 6.6.1", "settings": {"compare": "elements"}, "run_in": "BEEF-vdW", "as_run": ["Energies in BEEF-vdW, by VASP. Each spread is one standard deviation over its ensemble of functionals, with the structures and densities held.", "The crystal was relaxed again in BEEF-vdW, without spin, as its ground state had no moments, and its volume grew by 22.5%."], "by_quantity": ["formation energy: BEEF-vdW, with its ensemble's spread"], "in_general": "The crystal, its elements and competing phases are relaxed in BEEF-vdW, which has an ensemble of variants (Wellendorff et al., 2012). All variants are GGAs with the same dispersion, so their spread misses shared errors. Of our 124 nonmagnetic compounds, 65% had a measured enthalpy within one spread. BEEF-vdW's formation enthalpies averaged 0.18 eV per atom too shallow for insulators, 0.12 for carbides, nitrides and borides, and about right for intermetallics. VASP gives the energies, their parts, forces and stresses, and ASE makes the ensemble's members from the parts. Our own scripts step the structures to their minima, take differences between phases, and work out the members' spread and shares."}, "notes": ["Energies in BEEF-vdW, by VASP. Each spread is one standard deviation over its ensemble of functionals, with the structures and densities held.", "It wasn't set against any competing phase."], "caution": "Some of these results are doubtful; see the notes after them.", "structure": {"cell": {"a": 11.079}, "sites": [["Ti", "8c", 0.1286, 0.1286, 0.1286], ["Br", "8c", 0.2495, 0.2495, 0.2495], ["Br", "24d", 0.0054, 0.2494, 0.0095]], "relaxed_in": "r²SCAN+rVV10", "starting_structure": "a measured one from the Crystallography Open Database"}, "values": {"formation_energy_in_BEEF-vdW_in_eV_per_atom": "-1.268 (relaxed again to an a axis 7% longer than its ground state's)", "spread_of_the_formation_energy_over_BEEF-vdW's_ensemble_in_eV_per_atom": "0.092 (relaxed again to an a axis 7% longer than its ground state's)"}, "notes_on_the_results": {"notes": ["The crystal was relaxed again in BEEF-vdW, without spin, as its ground state had no moments, and its volume grew by 22.5%.", "Formation energy: −1.268 eV per atom, with a spread of 0.092, from hcp Ti (space group P6_3/mmc) and solid Br₂ (space group Cmce).", "In BEEF-vdW the crystal relaxed again to an a axis 7% longer than its ground state's. So a difference from a value for the ground state's structure may be partly the structure's."], "on_the_method": {"uncertainty_of_the_calculation": {"formation energy": "0.09 eV per atom"}}}, "run_times": {"this_calculation": ["VASP, BEEF-vdW single point (40 atoms, 4 k-points, light settings): 2.3 min on 32 vCPUs (Intel Xeon).", "The learned potential PET-OMat, finite-difference Hessian to precondition DFT's relaxation, 3 runs (40 atoms): 9 to 14 s each on 4 vCPUs (AMD EPYC), summing to 34 s.", "VASP, BEEF-vdW relaxation, 3 runs (40 atoms): from 16 min (4 k-points, 3 steps) to 40 min (4 k-points, 9 steps) on 32 vCPUs (AMD EPYC), summing to 89 min.", "VASP, BEEF-vdW single point with its error ensemble (40 atoms, 3×3×3 k-mesh): 8.8 min on 32 vCPUs (AMD EPYC).", "VASP, BEEF-vdW single point with its error ensemble, 2 runs: 30 s (2 atoms, 3,888 k-points) and 30 s (4 atoms, 144 k-points) on 16 vCPUs (AMD EPYC).", "Together these used 54 vCPU-hours."]}}